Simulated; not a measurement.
{"material": "Tm on AlP(001)", "family": "semiconductors under one contact", "design": {"semiconductor": "AlP", "face": "(001)", "contact": "Tm"}, "name": "Tm on AlP(001)", "semiconductor": "AlP", "semiconductor_face": "(001)", "contact": "Tm", "contact_structure": "hcp", "contact_space_group": "P6_3/mmc", "spin": "none, so any magnetic order is left out", "terminating_element": null, "segregated_element": null, "method": "Periodic cells of alternating semiconductor and contact, each with two interfaces and its own orientation of the contact, which takes the strain. The learned potential PET-MAD chose each cell's endings and arrangement. Our DFT code then relaxed all but the semiconductor's middle in r²SCAN (PAW, 480 eV). A barrier joins r²SCAN's Fermi level to the bulk's HSE06 band edges through the electrostatic potential in that middle, with spin–orbit coupling in the valence edge. It and the interface energy are means of the cell's two interfaces. The interface energy is against the bulk semiconductor and the strained contact, whose strain energy is the learned potential's, at the chemical potentials given, which are in the middle of any range that is left free, and against the pure element for any added atoms. That with no reservoir has each cell at the potentials that favour it least, of those that the two crystals allow. A relaxation has settled once its forces are under 0.12 eV/Å and the next step promises under 0.03 eV, or once they are under 0.35 eV/Å and two steps have gained under 0.03 eV.", "check_against_measurements": {"summary": "The calculated electron barriers were compared with 84 published values, for cleanly laid metals and a few silicides on 16 semiconductors, and their difference between two semiconductors under one contact was 0.42 eV off (root mean square), or 0.38 eV without two partly finished cases. Diamond, SiC, GaN and ZnO were then set aside, as their barriers had been 0.6 to 1.2 eV off in separate checks of changing the contact, and on the other eleven it was 0.30 eV off, against 0.58 eV for predicting none, with barriers that were 0.16 eV too low on average, and nearly 0.4 eV on ZnS, ZnTe and CdTe. The difference between two contacts on one III–V crystal was worse than predicting none, and so was that between two nitrides or other such compounds on Si or Ge. On Ge, counting a later comparison, six of the seven contacts that were calculated under 0.35 eV measure 0.49 to 0.60. The ordered alloys, InAs, GaSb, AlSb, AlP, BP, BAs, BeTe, CdSe, the polar faces of CdS, compound contacts on any of these but Si and Ge, hole barriers, interface energies and the effect of changing the face are unchecked.", "properties": {"electron barrier": {"bar": "missed, with an error in a change of 0.42 eV, against a bar of 0.40 and 1.50 for predicting no change, once two partly finished cases are counted", "least_change_taken_as_resolved": "0.45 eV"}}, "failed": {"a barrier's change between two contacts on one III–V crystal": "an error in a change of 0.22 eV, against a bar of 0.40 and 0.17 for predicting no change", "a barrier's change between two nitrides or other such compounds on Si or Ge": "an error in a change of 0.36 eV, against a bar of 0.40 and 0.26 for predicting no change"}}, "notes": ["the 4f electrons of Tm are held in the core, as for a trivalent atom", "every interface is clean and at 0 K; the search lets the outer 3 to 4 Å of each crystal mix, which for a reactive metal can take up most or all of the contact, as that may be only 11 Å thick", "the search is short and can miss the lowest arrangement, and the barriers have no image lowering or band bending", "the k-mesh is shifted to leave out the zone's centre, so states at a band's very edge aren't sampled; a negative barrier means that the Fermi level lies in the band, and its size is rough", "VASP supplied the band edges' small steps from the k-mesh to the true extrema, and the spin–orbit shift", "the learned potential was given Y in place of Tm"], "caution": "Some of these results are doubtful; see the notes after them.", "electron_barrier_eV": 0.22, "hole_barrier_eV": 2.04, "hse06_band_gap_eV": 2.26, "interface_energy_J_per_m2": -1.69, "interface_energy_with_no_reservoir_J_per_m2": -1.07, "values_are": "means over the cells", "cells_without_a_result": 0, "barrier_standard_error_eV": 0.16, "barrier_standard_error_is": "from the difference between a cell's two interfaces", "chemical_potentials_against_the_elements_eV": {"Al": -0.75, "P": -0.75, "Tm": 0.0}, "cells": [{"contact_face": "(10-10)", "contact_strains_percent": [2.5, -0.6], "area_angstrom2": 59.9, "formula": "Al31P38Tm27", "electron_barrier_eV": 0.19, "hole_barrier_eV": 2.07, "interface_energy_J_per_m2": -1.62, "rough_electron_barriers_at_the_semiconductors_upper_and_lower_faces_from_the_field_in_its_middle_eV": [0.5, -0.12], "depth_of_the_deepest_atom_whose_bonding_differs_from_the_bulks_angstrom": 3.8, "k_mesh": [6, 2, 1], "largest_force_eV_per_angstrom": 0.087, "relaxation_settled": true, "thickest_mixed_layer_angstrom": 3.4, "contact_atoms": 27, "contact_atoms_over_3.6_angstrom_from_the_semiconductors": 5, "structure_from_the_learned_potential": {"lattice_angstrom": [[3.869, 3.869, 0.0], [-7.738, 7.738, 0.0], [0.652, -1.846, 36.12]], "species": ["Tm", "Tm", "Tm", "Tm", "Tm", "P", "P", "Tm", "Tm", "P", "P", "Tm", "Tm", "Al", "Tm", "Al", "Al", "P", "P", "P", "P", "Al", "Al", "Al", "Al", "P", "P", "P", "P", "Al", "Al", "Al", "Al", "P", "P", "P", "P", "Al", "Al", "Al", "Al", "P", "P", "P", "P", "Al", "Al", "Al", "Al", "P", "P", "P", "P", "Al", "Al", "Al", "Al", "P", "P", "P", "P", "Al", "Al", "Al", "Al", "P", "P", "P", "P", "Al", "Al", "Al", "Al", "P", "P", "P", "Tm", "P", "Tm", "Tm", "Tm", "Tm", "P", "P", "Tm", "Tm", "Tm", "Tm", "Tm", "Tm", "Tm", "Tm", "Tm", "Tm", "Tm", "Tm"], "cartesian_positions_angstrom": [[-2.581, 5.28, -13.835], [0.367, 2.029, -14.068], [-5.117, 7.273, -13.654], [0.961, 5.517, -13.603], [-4.552, 10.679, -12.898], [-4.373, 5.954, -11.272], [-0.872, 1.641, -11.44], [-2.499, 7.963, -11.012], [-2.654, 3.687, -10.729], [-0.854, 5.699, -11.516], [-4.505, 9.754, -10.235], [-6.42, 7.82, -10.402], [0.98, 3.808, -10.422], [-0.958, 1.924, -8.919], [-4.04, 5.719, -8.49], [-0.806, 5.931, -9.058], [-5.892, 9.725, -8.266], [-1.998, 7.658, -7.745], [-1.86, 3.954, -7.816], [-5.8, 7.576, -7.475], [1.968, 4.12, -7.458], [0.027, -0.011, -6.112], [-0.033, 3.914, -6.188], [-3.882, 3.798, -6.18], [-3.833, 7.766, -6.118], [0.0, 1.935, -4.788], [0.0, 5.804, -4.788], [-3.869, 5.804, -4.788], [-3.869, 9.673, -4.788], [-1.935, 9.673, -3.42], [1.935, 1.935, -3.42], [1.935, 5.804, -3.42], [-1.935, 5.804, -3.42], [-5.804, 7.738, -2.052], [1.935, 3.869, -2.052], [-1.935, 3.869, -2.052], [-1.935, 7.738, -2.052], [-3.869, 3.869, -0.684], [-3.869, 7.738, -0.684], [0.0, 0.0, -0.684], [0.0, 3.869, -0.684], [-3.869, 5.804, 0.684], [-3.869, 9.673, 0.684], [0.0, 1.935, 0.684], [0.0, 5.804, 0.684], [1.935, 5.804, 2.052], [-1.935, 5.804, 2.052], [-5.804, 5.804, 2.052], [1.935, 1.935, 2.052], [-1.935, 3.869, 3.42], [-1.935, 7.738, 3.42], [-5.804, 7.738, 3.42], [1.935, 3.869, 3.42], [0.0, 0.0, 4.788], [0.0, 3.869, 4.788], [-3.869, 3.869, 4.788], [-3.869, 7.738, 4.788], [0.01, 1.937, 6.172], [0.031, 5.802, 6.163], [-3.86, 5.8, 6.163], [-3.933, 9.676, 6.17], [-5.842, 5.814, 7.453], [-1.898, 5.731, 7.515], [1.89, 1.906, 7.596], [-1.906, 2.005, 7.553], [-1.988, 7.74, 8.788], [-5.812, 7.655, 8.97], [2.021, 3.9, 8.883], [-1.808, 3.89, 8.978], [-3.892, 4.041, 10.001], [-3.826, 7.559, 10.218], [-3.889, 11.272, 10.304], [1.333, 4.455, 11.052], [-3.972, 9.322, 11.758], [-0.046, 6.209, 11.606], [-3.73, 5.696, 11.829], [-1.456, 3.789, 11.846], [-0.459, 1.037, 12.354], [-5.85, 7.22, 12.788], [-1.932, 7.712, 12.927], [1.709, 2.726, 13.369], [0.606, 5.733, 14.273], [-1.962, 10.061, 15.417], [-0.878, 3.431, 14.632], [-3.235, 5.272, 14.818], [0.018, 0.654, 15.544], [1.219, 3.5, 16.955], [-1.534, 7.24, 16.993], [-4.326, 8.663, 15.856], [-2.023, 3.103, 17.117], [-0.445, 1.55, 19.404], [-3.319, 4.681, 19.31], [-5.762, 6.705, 18.33], [-0.002, 5.188, 19.775], [-2.494, 7.52, 20.407], [-4.84, 9.788, 19.768]]}, "structure_relaxed_in_r2scan": {"lattice_angstrom": [[3.869, 3.869, 0.0], [-7.738, 7.738, 0.0], [0.536, -1.891, 35.459]], "species": ["Tm", "Tm", "Tm", "Tm", "Tm", "P", "P", "Tm", "Tm", "P", "P", "Tm", "Tm", "Al", "Tm", "Al", "Al", "P", "P", "P", "P", "Al", "Al", "Al", "Al", "P", "P", "P", "P", "Al", "Al", "Al", "Al", "P", "P", "P", "P", "Al", "Al", "Al", "Al", "P", "P", "P", "P", "Al", "Al", "Al", "Al", "P", "P", "P", "P", "Al", "Al", "Al", "Al", "P", "P", "P", "P", "Al", "Al", "Al", "Al", "P", "P", "P", "P", "Al", "Al", "Al", "Al", "P", "P", "P", "Tm", "P", "Tm", "Tm", "Tm", "Tm", "P", "P", "Tm", "Tm", "Tm", "Tm", "Tm", "Tm", "Tm", "Tm", "Tm", "Tm", "Tm", "Tm"], "cartesian_positions_angstrom": [[-2.569, 5.286, -13.715], [0.378, 2.081, -13.805], [-5.074, 7.368, -13.391], [0.99, 5.417, -13.494], [-4.524, 10.741, -12.865], [-4.398, 5.929, -11.051], [-0.925, 1.639, -11.321], [-2.467, 7.886, -10.807], [-2.68, 3.696, -10.665], [-0.857, 5.683, -11.418], [-4.586, 9.646, -10.328], [-6.515, 7.726, -10.331], [0.958, 3.768, -10.428], [-0.939, 1.957, -8.892], [-4.001, 5.688, -8.371], [-0.699, 5.912, -8.952], [-5.895, 9.704, -8.31], [-2.012, 7.646, -7.79], [-1.867, 3.964, -7.845], [-5.787, 7.572, -7.464], [2.002, 4.095, -7.463], [0.047, -0.016, -6.116], [-0.036, 3.919, -6.23], [-3.932, 3.799, -6.186], [-3.811, 7.769, -6.131], [0.0, 1.935, -4.788], [0.0, 5.804, -4.788], [-3.869, 5.804, -4.788], [-3.869, 9.673, -4.788], [-1.935, 9.673, -3.42], [1.935, 1.935, -3.42], [1.935, 5.804, -3.42], [-1.935, 5.804, -3.42], [-5.804, 7.738, -2.052], [1.935, 3.869, -2.052], [-1.935, 3.869, -2.052], [-1.935, 7.738, -2.052], [-3.869, 3.869, -0.684], [-3.869, 7.738, -0.684], [0.0, 0.0, -0.684], [0.0, 3.869, -0.684], [-3.869, 5.804, 0.684], [-3.869, 9.673, 0.684], [0.0, 1.935, 0.684], [0.0, 5.804, 0.684], [1.935, 5.804, 2.052], [-1.935, 5.804, 2.052], [-5.804, 5.804, 2.052], [1.935, 1.935, 2.052], [-1.935, 3.869, 3.42], [-1.935, 7.738, 3.42], [-5.804, 7.738, 3.42], [1.935, 3.869, 3.42], [0.0, 0.0, 4.788], [0.0, 3.869, 4.788], [-3.869, 3.869, 4.788], [-3.869, 7.738, 4.788], [0.008, 1.941, 6.166], [0.033, 5.802, 6.169], [-3.857, 5.802, 6.171], [-3.919, 9.673, 6.17], [-5.835, 5.813, 7.492], [-1.894, 5.74, 7.552], [1.894, 1.906, 7.602], [-1.899, 2.007, 7.577], [-1.982, 7.742, 8.836], [-5.804, 7.67, 8.987], [2.041, 3.896, 8.87], [-1.817, 3.891, 9.0], [-3.894, 4.048, 10.072], [-3.831, 7.567, 10.27], [-3.89, 11.291, 10.338], [1.263, 4.406, 11.019], [-3.969, 9.349, 11.797], [-0.041, 6.202, 11.672], [-3.714, 5.705, 11.865], [-1.453, 3.768, 11.869], [-0.448, 1.04, 12.319], [-5.83, 7.246, 12.78], [-1.936, 7.725, 12.923], [1.654, 2.77, 13.343], [0.592, 5.79, 14.286], [-2.002, 10.033, 15.302], [-0.891, 3.487, 14.596], [-3.267, 5.277, 14.792], [0.0, 0.653, 15.407], [1.234, 3.458, 16.765], [-1.573, 7.271, 16.797], [-4.356, 8.654, 15.697], [-2.008, 3.009, 17.022], [-0.444, 1.493, 19.117], [-3.354, 4.752, 19.016], [-5.794, 6.7, 18.145], [-0.015, 5.092, 19.383], [-2.344, 7.441, 20.049], [-4.835, 9.713, 19.364]]}}, {"contact_face": "(10-10)", "contact_strains_percent": [-2.8, -5.7], "area_angstrom2": 89.8, "formula": "Al52P60Tm40", "electron_barrier_eV": 0.26, "hole_barrier_eV": 2.0, "interface_energy_J_per_m2": -1.76, "rough_electron_barriers_at_the_semiconductors_upper_and_lower_faces_from_the_field_in_its_middle_eV": [0.19, 0.32], "k_mesh": [4, 4, 1], "largest_force_eV_per_angstrom": 0.155, "relaxation_settled": true, "thickest_mixed_layer_angstrom": 6.0, "contact_atoms": 40, "contact_atoms_over_3.6_angstrom_from_the_semiconductors": 9, "structure_from_the_learned_potential": {"lattice_angstrom": [[3.869, 7.738, 0.0], [-7.738, 7.738, 0.0], [-0.294, 1.076, 39.034]], "species": ["P", "Tm", "Tm", "Tm", "P", "P", "P", "Tm", "Tm", "Tm", "Tm", "P", "P", "P", "Tm", "Tm", "Al", "Al", "Al", "Al", "Al", "Al", "Tm", "P", "P", "P", "P", "P", "P", "Al", "Al", "Al", "Al", "Al", "Al", "P", "P", "P", "P", "P", "P", "Al", "Al", "Al", "Al", "Al", "Al", "P", "P", "P", "P", "P", "P", "Al", "Al", "Al", "Al", "Al", "Al", "P", "P", "P", "P", "P", "P", "Al", "Al", "Al", "Al", "Al", "Al", "P", "P", "P", "P", "P", "P", "Al", "Al", "Al", "Al", "Al", "Al", "P", "P", "P", "P", "P", "P", "Al", "Al", "Al", "Al", "Al", "Al", "P", "P", "P", "P", "P", "P", "Al", "Al", "Al", "Al", "Al", "Al", "P", "P", "P", "P", "P", "P", "Al", "Al", "Tm", "Tm", "Tm", "P", "Al", "Tm", "P", "P", "Tm", "Al", "P", "Tm", "P", "Tm", "Tm", "Tm", "Tm", "Tm", "Tm", "Tm", "Tm", "Tm", "Tm", "Tm", "Tm", "Tm", "Tm", "Tm", "Tm", "Tm", "Tm", "Tm", "Tm", "Tm", "Tm", "Tm", "Tm"], "cartesian_positions_angstrom": [[-1.149, 3.14, -17.325], [-3.69, 13.81, -16.115], [-4.069, 7.252, -16.24], [1.396, 3.844, -16.149], [-3.017, 11.025, -15.546], [1.062, 6.662, -15.477], [-6.287, 8.602, -15.521], [-1.141, 8.636, -14.903], [-1.089, 1.455, -14.656], [-1.604, 5.09, -14.362], [-4.639, 9.842, -13.531], [0.44, 10.763, -14.049], [0.581, 3.517, -13.522], [-3.3, 7.263, -13.555], [-1.522, 12.757, -13.733], [1.786, 5.912, -12.736], [0.677, 8.752, -12.481], [-7.512, 7.862, -11.838], [-3.355, 11.745, -11.585], [-4.819, 7.56, -11.548], [-3.178, 3.904, -11.668], [-0.559, 3.836, -11.447], [-1.774, 7.659, -11.286], [-3.876, 5.778, -10.286], [-3.885, 9.625, -10.415], [-3.962, 13.644, -10.296], [0.065, 5.834, -10.279], [0.053, 9.736, -10.327], [-0.002, 1.889, -10.227], [-1.989, 13.576, -8.919], [-1.882, 5.731, -8.833], [-5.8, 9.687, -8.905], [1.926, 5.814, -8.829], [-1.934, 9.772, -8.932], [1.946, 9.601, -8.88], [-1.918, 7.772, -7.591], [-5.792, 7.752, -7.537], [-1.958, 11.647, -7.541], [-1.94, 3.816, -7.51], [-5.788, 11.596, -7.521], [1.925, 7.728, -7.47], [0.011, 0.004, -6.14], [0.013, 3.863, -6.141], [-0.005, 7.742, -6.138], [-0.01, 11.608, -6.142], [-3.864, 7.741, -6.161], [-3.882, 11.607, -6.133], [0.0, 1.935, -4.788], [0.0, 5.804, -4.788], [0.0, 9.673, -4.788], [-3.869, 5.804, -4.788], [-3.869, 9.673, -4.788], [-3.869, 13.542, -4.788], [-5.804, 5.804, -3.42], [-5.804, 9.673, -3.42], [1.935, 5.804, -3.42], [1.935, 9.673, -3.42], [-1.935, 5.804, -3.42], [-1.935, 9.673, -3.42], [-5.804, 7.738, -2.052], [-5.804, 11.608, -2.052], [1.935, 7.738, -2.052], [-1.935, 3.869, -2.052], [-1.935, 7.738, -2.052], [-1.935, 11.608, -2.052], [0.0, 11.608, -0.684], [-3.869, 7.738, -0.684], [-3.869, 11.608, -0.684], [0.0, 0.0, -0.684], [0.0, 3.869, -0.684], [0.0, 7.738, -0.684], [-3.869, 5.804, 0.684], [-3.869, 9.673, 0.684], [-3.869, 13.542, 0.684], [0.0, 1.935, 0.684], [0.0, 5.804, 0.684], [0.0, 9.673, 0.684], [1.935, 9.673, 2.052], [-1.935, 5.804, 2.052], [-1.935, 9.673, 2.052], [-1.935, 13.542, 2.052], [-5.804, 9.673, 2.052], [1.935, 5.804, 2.052], [-1.935, 3.869, 3.42], [-1.935, 7.738, 3.42], [-1.935, 11.608, 3.42], [-5.804, 7.738, 3.42], [-5.804, 11.608, 3.42], [1.935, 7.738, 3.42], [0.0, 0.0, 4.788], [0.0, 3.869, 4.788], [0.0, 7.738, 4.788], [-3.869, 3.869, 4.788], [-3.869, 7.738, 4.788], [-3.869, 11.608, 4.788], [-0.021, 1.919, 6.178], [0.048, 5.822, 6.147], [0.001, 9.687, 6.133], [-3.949, 5.793, 6.188], [-3.871, 9.684, 6.201], [-3.829, 13.52, 6.193], [-1.948, 5.715, 7.39], [1.996, 5.864, 7.538], [-1.892, 9.728, 7.51], [-5.812, 9.658, 7.543], [-1.991, 1.915, 7.536], [-1.969, 13.494, 7.673], [-1.867, 7.687, 8.722], [1.79, 3.929, 8.926], [1.974, 7.772, 9.003], [-6.05, 7.71, 9.06], [-1.799, 3.888, 8.893], [-1.752, 11.533, 9.135], [-3.881, 7.714, 9.896], [-3.943, 11.561, 10.108], [-0.139, 5.886, 10.174], [-0.051, 2.099, 10.225], [-1.596, 9.271, 10.944], [-4.325, 9.623, 11.442], [1.345, 8.371, 11.275], [-3.224, 4.071, 11.161], [-2.907, 6.732, 11.947], [-3.794, 12.993, 11.91], [-5.855, 7.306, 12.085], [2.76, 6.851, 13.134], [-0.688, 4.343, 12.676], [-5.783, 11.347, 13.186], [-0.595, 10.303, 13.394], [-0.3, 7.16, 13.589], [-1.469, 1.945, 13.815], [-2.67, 12.242, 14.296], [-3.324, 5.226, 14.347], [-0.324, 4.605, 15.888], [-3.24, 8.872, 14.002], [2.503, 6.393, 16.124], [-0.282, 10.134, 16.167], [-6.2, 7.99, 15.564], [-2.645, 7.319, 16.933], [-4.649, 10.698, 17.068], [0.321, 7.665, 18.284], [-5.779, 5.198, 17.577], [-0.787, 1.836, 17.587], [0.783, 4.719, 19.266], [-1.673, 9.934, 19.31], [-4.295, 14.528, 19.482], [-2.648, 4.417, 18.98], [-4.716, 7.807, 19.474], [-1.466, 7.055, 21.269], [-3.998, 11.392, 20.89], [-2.712, 1.542, 21.216], [-4.479, 4.875, 22.122], [-7.258, 9.816, 20.89]]}, "structure_relaxed_in_r2scan": {"lattice_angstrom": [[3.869, 7.738, 0.0], [-7.738, 7.738, 0.0], [0.26, 1.613, 38.165]], "species": ["P", "Tm", "Tm", "Tm", "P", "P", "P", "Tm", "Tm", "Tm", "Tm", "P", "P", "P", "Tm", "Tm", "Al", "Al", "Al", "Al", "Al", "Al", "Tm", "P", "P", "P", "P", "P", "P", "Al", "Al", "Al", "Al", "Al", "Al", "P", "P", "P", "P", "P", "P", "Al", "Al", "Al", "Al", "Al", "Al", "P", "P", "P", "P", "P", "P", "Al", "Al", "Al", "Al", "Al", "Al", "P", "P", "P", "P", "P", "P", "Al", "Al", "Al", "Al", "Al", "Al", "P", "P", "P", "P", "P", "P", "Al", "Al", "Al", "Al", "Al", "Al", "P", "P", "P", "P", "P", "P", "Al", "Al", "Al", "Al", "Al", "Al", "P", "P", "P", "P", "P", "P", "Al", "Al", "Al", "Al", "Al", "Al", "P", "P", "P", "P", "P", "P", "Al", "Al", "Tm", "Tm", "Tm", "P", "Al", "Tm", "P", "P", "Tm", "Al", "P", "Tm", "P", "Tm", "Tm", "Tm", "Tm", "Tm", "Tm", "Tm", "Tm", "Tm", "Tm", "Tm", "Tm", "Tm", "Tm", "Tm", "Tm", "Tm", "Tm", "Tm", "Tm", "Tm", "Tm", "Tm", "Tm"], "cartesian_positions_angstrom": [[-1.51, 2.757, -17.372], [-3.584, 12.932, -16.071], [-4.438, 6.986, -15.992], [0.785, 4.076, -16.217], [-2.86, 10.316, -15.488], [1.829, 6.598, -15.464], [-6.148, 9.076, -15.729], [-1.245, 8.116, -14.908], [-0.882, 1.188, -14.496], [-2.025, 4.664, -14.096], [-4.738, 9.777, -13.586], [0.533, 10.125, -14.518], [0.478, 3.569, -13.526], [-3.446, 7.076, -13.483], [-1.434, 11.896, -13.805], [1.805, 5.863, -12.703], [0.586, 8.67, -12.588], [-7.469, 7.821, -11.809], [-3.39, 11.678, -11.648], [-4.856, 7.461, -11.52], [-3.423, 4.006, -11.514], [-0.652, 3.808, -11.437], [-1.837, 7.626, -11.329], [-3.831, 5.861, -10.078], [-3.893, 9.59, -10.455], [-3.944, 13.588, -10.33], [0.007, 5.817, -10.307], [0.028, 9.664, -10.372], [-0.022, 1.876, -10.234], [-2.018, 13.579, -8.89], [-1.842, 5.784, -8.759], [-5.801, 9.671, -8.949], [1.903, 5.797, -8.894], [-1.949, 9.754, -8.98], [1.917, 9.573, -8.916], [-1.904, 7.812, -7.544], [-5.811, 7.763, -7.525], [-1.961, 11.625, -7.547], [-1.941, 3.799, -7.522], [-5.791, 11.59, -7.548], [1.926, 7.7, -7.493], [0.003, 0.004, -6.153], [0.01, 3.856, -6.167], [0.004, 7.747, -6.143], [-0.011, 11.605, -6.164], [-3.865, 7.742, -6.174], [-3.883, 11.604, -6.157], [0.0, 1.935, -4.788], [0.0, 5.804, -4.788], [0.0, 9.673, -4.788], [-3.869, 5.804, -4.788], [-3.869, 9.673, -4.788], [-3.869, 13.542, -4.788], [-5.804, 5.804, -3.42], [-5.804, 9.673, -3.42], [1.935, 5.804, -3.42], [1.935, 9.673, -3.42], [-1.935, 5.804, -3.42], [-1.935, 9.673, -3.42], [-5.804, 7.738, -2.052], [-5.804, 11.608, -2.052], [1.935, 7.738, -2.052], [-1.935, 3.869, -2.052], [-1.935, 7.738, -2.052], [-1.935, 11.608, -2.052], [0.0, 11.608, -0.684], [-3.869, 7.738, -0.684], [-3.869, 11.608, -0.684], [0.0, 0.0, -0.684], [0.0, 3.869, -0.684], [0.0, 7.738, -0.684], [-3.869, 5.804, 0.684], [-3.869, 9.673, 0.684], [-3.869, 13.542, 0.684], [0.0, 1.935, 0.684], [0.0, 5.804, 0.684], [0.0, 9.673, 0.684], [1.935, 9.673, 2.052], [-1.935, 5.804, 2.052], [-1.935, 9.673, 2.052], [-1.935, 13.542, 2.052], [-5.804, 9.673, 2.052], [1.935, 5.804, 2.052], [-1.935, 3.869, 3.42], [-1.935, 7.738, 3.42], [-1.935, 11.608, 3.42], [-5.804, 7.738, 3.42], [-5.804, 11.608, 3.42], [1.935, 7.738, 3.42], [0.0, 0.0, 4.788], [0.0, 3.869, 4.788], [0.0, 7.738, 4.788], [-3.869, 3.869, 4.788], [-3.869, 7.738, 4.788], [-3.869, 11.608, 4.788], [-0.012, 1.921, 6.168], [0.049, 5.817, 6.138], [0.017, 9.689, 6.12], [-3.957, 5.793, 6.171], [-3.876, 9.687, 6.188], [-3.837, 13.52, 6.184], [-1.957, 5.722, 7.377], [1.988, 5.858, 7.555], [-1.885, 9.731, 7.484], [-5.816, 9.668, 7.562], [-1.978, 1.915, 7.539], [-1.972, 13.504, 7.678], [-1.878, 7.694, 8.676], [1.776, 3.925, 8.949], [1.987, 7.772, 8.983], [-6.038, 7.72, 9.052], [-1.78, 3.902, 8.871], [-1.736, 11.524, 9.095], [-3.869, 7.694, 9.896], [-3.923, 11.55, 10.08], [-0.182, 5.909, 10.155], [-0.085, 2.09, 10.19], [-1.558, 9.279, 10.854], [-4.203, 9.601, 11.397], [1.323, 8.369, 11.214], [-3.197, 4.05, 11.114], [-2.926, 6.664, 11.854], [-3.752, 13.026, 11.825], [-5.931, 7.418, 12.081], [2.658, 6.757, 13.026], [-0.62, 4.35, 12.552], [-5.735, 11.209, 13.064], [-0.553, 10.314, 13.19], [-0.311, 7.209, 13.438], [-1.276, 1.926, 13.635], [-2.649, 12.215, 14.172], [-3.429, 5.392, 14.232], [-0.363, 4.704, 15.527], [-3.18, 8.845, 13.948], [2.642, 6.257, 15.945], [-0.215, 10.26, 15.835], [-6.067, 7.811, 15.415], [-2.695, 7.231, 16.81], [-4.713, 10.66, 16.738], [0.376, 7.727, 17.613], [-5.822, 5.129, 17.524], [-0.623, 1.791, 17.164], [0.788, 4.8, 18.585], [-1.823, 9.895, 18.792], [-4.534, 14.646, 19.186], [-2.522, 4.233, 18.256], [-5.003, 7.896, 19.037], [-1.676, 7.072, 20.262], [-4.109, 11.597, 20.385], [-2.722, 1.693, 20.478], [-4.273, 4.903, 21.137], [-7.22, 9.983, 20.319]]}}], "notes_on_the_results": {"known_limit": "Where our DFT code holds a lanthanide's 4f shell in the core, it uses pslibrary's PAW files with an added f projector. That projector was set by agreement with VASP, so a repeat in VASP isn't wholly independent. ", "notes": ["in cells 1 and 2 the two interfaces together are rich in the semiconductor's anions, as the search could choose among a face's endings and add atoms; a real contact with fewer to draw on could have another barrier", "at electron barriers under 0.04 eV the Fermi level is inside r²SCAN's own conduction band, whose electrons may hold the barrier up", "in all of its cells the two crystals have mixed, so the interface isn't abrupt: the barrier there is that of the mixed layer found, and not of the contact's own crystal and face, and the interface energy includes the heat of that reaction, as far as this thin cell and short search let it go", "the search could add or remove atoms at the chemical potentials given, as if from a reservoir, and the interface energy includes what that gained; had the two crystals been their only source, with pure elements left over, the same cells would give −1.07 J/m², or less if those elements reacted in turn", "in cells 1 and 2 the thin contact has sheared, changed its structure or lost its order, as most atoms in its middle have left its crystal's sites, and the interface energy includes what that gained", "the learned potential has this contact's own cell up to 4% from r²SCAN's, so its choice of cells, and the strain energy that the interface energy rests on, are less sure"]}, "run_times": ["structure search with the learned potential PET-MAD, 2 runs (96 to 152 atoms): 491 to 910 s each on 16 vCPUs (AMD EPYC).", "r²SCAN relaxation in our DFT code, 2 runs (96 to 152 atoms): 87 to 626 s each on 16 vCPUs (AMD EPYC).", "r²SCAN single point in our DFT code (96 atoms): 210 s on 16 vCPUs (AMD EPYC).", "r²SCAN single point in our DFT code (152 atoms): 163 s on 16 vCPUs (AMD EPYC)."]}